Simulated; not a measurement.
{"property": "binding energies and charge levels of a defect pair", "host": "4H-SiC", "formula": "SiC", "space_group": "P6_3mc", "defect": "Mg on a site of Si next to a vacancy of C", "symbol": "Mg_Si–v_C", "method": "The defects' values and the gaps are calculated by DFT, and not measured. The main ones are the hybrid HSE06's, with r²SCAN's beside them where those were obtained. The program is the DFT code, a plane-wave PAW code, at 420 eV, with one mean-value k-point in each supercell. In every functional the cell is held at r²SCAN's lattice, and the host's sites and the distances between them are r²SCAN's. At each charge r²SCAN relaxed many starts in the small cell (sites, bonds made or broken, spins and random moves), and the best of those in the main cell. HSE06 then relaxed the best few at the charges that might be stable, with further starts where a carrier might settle on one atom. In the main cell the lowest states' energies add r²SCAN's change from that k-point to a 2×2×2 mesh. Charged cells have Kumagai and Oba's correction (Phys. Rev. B 89, 195205), by our own code, with the static permittivity. Band edges are the perfect crystal's in the same functional, a hybrid's from a coarse mesh plus r²SCAN's change to a fine one, and they aren't shifted to the measured gap. As a check of the size, r²SCAN's lowest structures were relaxed again in the large cell. There is no spin–orbit coupling, dispersion term or vibrational energy. Each run's spin is collinear and fixed. Open shells with no net spin were tried only on dangling bonds in a covalent crystal, or where some moments had turned over by themselves. Holes on separate anions were mostly tried only with parallel spins, so their net spin is undecided.", "known_error": "Against 60 measured levels of pairs, most of them in Si and none a deep one in an oxide, this method's HSE06 missed by 0.09 eV on average and by at most 0.42, so close levels or spins may be in the wrong order, and 14 of the 60 came out metastable or at or beyond a band's edge. Against 18 measured binding energies HSE06 missed by 0.21 eV on average and by at most 0.74, nearly always binding too strongly. Other functionals' values weren't checked against measurements. Levels in wide-gap oxides and nitrides are probably less sure, since they move with the share of exact exchange. The large cell moved about 95% of r²SCAN's levels and bindings by 0.09 eV or less, though it tends to move a layered host's further. Searching 61 defects again, with three times the random moves, found a lower state in HSE06 for 5 of them, by 0.2 to 0.5 eV, and at 7 of 183 stable charges.", "definitions": "The two parts are nearest neighbours of their kinds of site, and an interstitial lies beside its partner or on an atom beside it. A binding energy is the separate parts' energy less the pair's, so it's positive where they attract. At a fixed charge the parts share it in the cheapest way that their counted states allow, which may leave a hole (h⁺) or an electron (e⁻) to the crystal. At a given Fermi level each has its own stable charge, and electrons come and go at that level. A neutral defect is the lowest of its neutral state and its charged ones with their carriers given to the crystal, at the band's edge or self-trapped. Each charge has the lowest sites, shape and spin that were found for it, so a level may join states on unlike sites. Levels are thermodynamic. Stable charges, structures and unlabelled values are HSE06's. A level at or just beyond an edge is of a localised state, and may lie inside the real gap, above all where HSE06's is too narrow. Another functional's values are for the same charges, from its own valence band, and may lie outside its own gap. They're left out where no such state was obtained in it, or its lowest isn't counted. A state isn't counted if a carrier has over 30% of its weight spread on the far half of the atoms, so shallow, hydrogen-like levels are missing, and such a donor or acceptor shows as charged across the gap. Nor is one in which the host breaks down at an extreme charge, by joining its anions with more holes than the parts bring or by further atoms leaving their sites, though most that have a milder charge's shape do count, as do most pairs with v_O at +2. Such states weren't searched in full. A state's energy is its cell's less the perfect cell's, with its electrons exchanged at the valence band's top and no reservoir for its atoms. Its nearest atoms are in Å from its middle. An atom's moment is the spin in its share of the cell, which can be a neighbour's dangling bond's. A small v is a vacancy.", "notes_with_values_in_HSE06_unless_they_name_another_method": [], "band_gap_eV": {"HSE06": 3.14, "r2SCAN": 2.6}, "binding_energies": {"at_fixed_charge": [{"reaction": "Mg_Si(-1) + v_C(+2) → Mg_Si–v_C(+1)", "binding_eV": {"HSE06": 2.54, "r2SCAN": 2.48, "r2SCAN_in_the_large_cell": 2.45}}, {"reaction": "Mg_Si(-2) + v_C(+2) → Mg_Si–v_C(0)", "binding_eV": {"HSE06": 3.36, "r2SCAN": 3.29, "r2SCAN_in_the_large_cell": 3.23}}, {"reaction": "Mg_Si(-2) + v_C(+1) → Mg_Si–v_C(-1)", "binding_eV": {"HSE06": 2.77, "r2SCAN": 2.67, "r2SCAN_in_the_large_cell": 2.63}}, {"reaction": "Mg_Si(-2) + v_C(0) → Mg_Si–v_C(-2)", "binding_eV": {"HSE06": 1.66, "r2SCAN": 1.61, "r2SCAN_in_the_large_cell": 1.6}}], "by_fermi_level_in_HSE06": [{"fermi_level": "the valence band's top", "reaction": "Mg_Si(+1) + v_C(+2) + 2 e⁻ → Mg_Si–v_C(+1)", "binding_eV": {"HSE06": 1.53}}, {"fermi_level": "mid-gap", "reaction": "Mg_Si(-2) + v_C(+2) → Mg_Si–v_C(0)", "binding_eV": {"HSE06": 3.36}}, {"fermi_level": "the conduction band's bottom", "reaction": "Mg_Si(-2) + v_C(-2) → Mg_Si–v_C(-2) + 2 e⁻", "binding_eV": {"HSE06": 0.84}}], "between_neutral_defects_in_HSE06": {"binding_eV": {"HSE06": 4.93}, "with_their_carriers_in_the_crystal": []}, "further_apart_in_r2SCAN": {"charge": -2, "about": "Some pairings beyond nearest neighbours, on the nearest pair's kinds of site, each relaxed once at its spin, with no search. A negative energy means that it's bound more strongly.", "pairings": [{"sites_apart_Å": 3.61, "energy_above_the_nearest_pair_eV": {"r2SCAN": 1.63}}]}}, "stable_charges_in_HSE06": [1, 0, -1, -2], "charge_transition_levels": [{"transition": "(+1/0)", "above_valence_band_eV": {"HSE06": 0.33, "r2SCAN": 0.07, "r2SCAN_in_the_large_cell": 0.07}, "below_conduction_band_in_HSE06_eV": 2.81}, {"transition": "(0/-1)", "above_valence_band_eV": {"HSE06": 2.25, "r2SCAN": 1.83, "r2SCAN_in_the_large_cell": 1.81}, "below_conduction_band_in_HSE06_eV": 0.89}, {"transition": "(-1/-2)", "above_valence_band_eV": {"HSE06": 2.86, "r2SCAN": 2.51, "r2SCAN_in_the_large_cell": 2.46}, "below_conduction_band_in_HSE06_eV": 0.28}], "levels_at_or_just_beyond_an_edge_in_HSE06": [{"transition": "(+2/+1)", "above_valence_band_eV": {"HSE06": -0.08, "r2SCAN": -0.31, "r2SCAN_in_the_large_cell": -0.26}, "below_conduction_band_in_HSE06_eV": 3.22}], "parts_alone": {"Mg_Si": {"stable_charges_in_HSE06": [1, 0, -1, -2], "charge_transition_levels": [{"transition": "(+1/0)", "above_valence_band_eV": {"HSE06": 0.32, "r2SCAN": 0.02, "r2SCAN_in_the_large_cell": 0.07}, "below_conduction_band_in_HSE06_eV": 2.82}, {"transition": "(0/-1)", "above_valence_band_eV": {"HSE06": 0.69, "r2SCAN": 0.43, "r2SCAN_in_the_large_cell": 0.44}, "below_conduction_band_in_HSE06_eV": 2.45}, {"transition": "(-1/-2)", "above_valence_band_eV": {"HSE06": 1.15, "r2SCAN": 0.88, "r2SCAN_in_the_large_cell": 0.84}, "below_conduction_band_in_HSE06_eV": 1.99}]}, "v_C": {"stable_charges_in_HSE06": [2, 1, 0, -1, -2], "charge_transition_levels": [{"transition": "(+2/+1)", "above_valence_band_eV": {"HSE06": 1.66, "r2SCAN": 1.21, "r2SCAN_in_the_large_cell": 1.21}, "below_conduction_band_in_HSE06_eV": 1.48}, {"transition": "(+1/0)", "above_valence_band_eV": {"HSE06": 1.75, "r2SCAN": 1.45, "r2SCAN_in_the_large_cell": 1.42}, "below_conduction_band_in_HSE06_eV": 1.39}, {"transition": "(0/-1)", "above_valence_band_eV": {"HSE06": 2.72, "r2SCAN": 2.23, "r2SCAN_in_the_large_cell": 2.26}, "below_conduction_band_in_HSE06_eV": 0.42}, {"transition": "(-1/-2)", "above_valence_band_eV": {"HSE06": 2.74, "r2SCAN": 2.35, "r2SCAN_in_the_large_cell": 2.34}, "below_conduction_band_in_HSE06_eV": 0.4}]}}, "states": [{"method": "HSE06, with r²SCAN's change to the finer mesh in its energy", "charge": 4, "stable_for_fermi_levels_eV": null, "net_spin_μB": 0, "structure": "One Mg lies 0.33 Å from a 4-fold site of Si, with 3 C at 2.21 to 2.25 Å. A 4-fold site of C is empty, 1.56 Å from the Mg.", "energy_eV": {"HSE06": -1029.983}, "of_which_Kumagai_Oba_correction_eV": 1.989}, {"method": "HSE06, with r²SCAN's change to the finer mesh in its energy", "charge": 2, "stable_for_fermi_levels_eV": null, "net_spin_μB": 2, "structure": "One Mg lies on a 4-fold site of Si, with 3 C at 2.15 to 2.16 Å. A 4-fold site of C is empty, 1.65 Å from the Mg. Its largest moments, in μB, are 0.43 on C, 0.43 on C, 0.40 on C and 0.11 on Mg.", "energy_eV": {"HSE06": -1032.029}, "of_which_Kumagai_Oba_correction_eV": 0.506}, {"method": "HSE06, with r²SCAN's change to the finer mesh in its energy", "charge": 1, "stable_for_fermi_levels_eV": [0.0, 0.33], "net_spin_μB": 1, "structure": "One Mg lies on a 4-fold site of Si, with 3 C at 2.08 to 2.21 Å. A 4-fold site of C is empty, 1.70 Å from the Mg. Its largest moments, in μB, are 0.53 on C.", "energy_eV": {"HSE06": -1032.107}, "of_which_Kumagai_Oba_correction_eV": 0.092, "nearest_atoms": ["Mg -0.69 0.41 0.29", "Si 0.72 -2.27 0.37", "Si 2.33 0.51 0.37", "Si 0.71 -0.41 -2.34", "C -0.85 2.38 -0.36", "C -0.84 0.45 2.37", "C -2.58 -0.52 -0.37"], "next_state_found": {"method": "HSE06, with r²SCAN's change to the finer mesh in its energy", "higher_by_eV": {"HSE06": 0.03}, "net_spin_μB": 1, "structure": "One Mg lies on a 4-fold site of Si, with 3 C at 2.07 to 2.18 Å. A 4-fold site of C is empty, 1.75 Å from the Mg. Its largest moments, in μB, are 0.48 on C and 0.10 on C."}}, {"method": "HSE06, with r²SCAN's change to the finer mesh in its energy", "charge": 0, "stable_for_fermi_levels_eV": [0.33, 2.25], "net_spin_μB": 0, "structure": "One Mg lies on a 4-fold site of Si, with 3 C at 2.08 to 2.09 Å. A 4-fold site of C is empty, 1.80 Å from the Mg.", "energy_eV": {"HSE06": -1031.774}, "of_which_Kumagai_Oba_correction_eV": 0, "nearest_atoms": ["Mg 0.00 0.85 0.28", "Si -1.61 -1.79 0.36", "Si 1.61 -1.79 0.36", "Si 0.00 -0.87 -2.27", "C 1.70 1.88 -0.35", "C -1.69 1.88 -0.35", "C 0.00 0.91 2.38"], "next_state_found": {"method": "HSE06, with r²SCAN's change to the finer mesh in its energy", "higher_by_eV": {"HSE06": 0.03}, "net_spin_μB": 0, "structure": "One Mg lies on a 4-fold site of Si, with 3 C at 2.07 Å. A 4-fold site of C is empty, 1.85 Å from the Mg."}}, {"method": "HSE06, with r²SCAN's change to the finer mesh in its energy", "charge": -1, "stable_for_fermi_levels_eV": [2.25, 2.86], "net_spin_μB": 1, "structure": "One Mg lies on a 4-fold site of Si, with 3 C at 2.09 to 2.12 Å. A 4-fold site of C is empty, 1.74 Å from the Mg. Its largest moments, in μB, are 0.38 on Si and 0.10 on Si.", "energy_eV": {"HSE06": -1029.519}, "of_which_Kumagai_Oba_correction_eV": 0.221, "nearest_atoms": ["Mg 0.00 0.83 0.27", "Si 1.47 -1.75 0.41", "Si -1.48 -1.76 0.41", "Si 0.00 -0.80 -2.26", "C 1.68 1.91 -0.34", "C -1.68 1.91 -0.34", "C 0.00 0.92 2.39"], "next_state_found": {"method": "HSE06, with r²SCAN's change to the finer mesh in its energy", "higher_by_eV": {"HSE06": 0.06}, "net_spin_μB": 1, "structure": "One Mg lies on a 4-fold site of Si, with 3 C at 2.09 to 2.11 Å. A 4-fold site of C is empty, 1.72 Å from the Mg. Its largest moments, in μB, are 0.39 on Si and 0.10 on Si."}}, {"method": "HSE06, with r²SCAN's change to the finer mesh in its energy", "charge": -2, "stable_for_fermi_levels_eV": [2.86, 3.14], "net_spin_μB": 0, "structure": "One Mg lies on a 4-fold site of Si, with 3 C at 2.10 to 2.16 Å. A 4-fold site of C is empty, 1.67 Å from the Mg.", "energy_eV": {"HSE06": -1026.664}, "of_which_Kumagai_Oba_correction_eV": 0.758, "nearest_atoms": ["Mg -0.69 -0.40 0.24", "Si 0.83 2.03 0.47", "Si 2.20 -0.31 0.49", "Si 0.64 0.38 -2.16", "C -0.84 -2.42 -0.32", "C -2.51 0.48 -0.32", "C -0.81 -0.47 2.40"], "next_state_found": {"method": "HSE06, with r²SCAN's change to the finer mesh in its energy", "higher_by_eV": {"HSE06": 0.1}, "net_spin_μB": 0, "structure": "One Mg lies on a 4-fold site of Si, with 3 C at 2.09 to 2.12 Å. A 4-fold site of C is empty, 1.70 Å from the Mg."}}, {"method": "HSE06, with r²SCAN's change to the finer mesh in its energy", "charge": -3, "stable_for_fermi_levels_eV": null, "net_spin_μB": 1, "structure": "One Mg lies 0.33 Å from a 4-fold site of Si, with 3 C at 2.15 to 2.18 Å and 3 Si at 2.73 to 2.77 Å. A 4-fold site of C is empty, 1.55 Å from the Mg. Its largest moments, in μB, are 0.25 on Si and 0.23 on Si.", "energy_eV": {"HSE06": -1023.033}, "of_which_Kumagai_Oba_correction_eV": 1.619}], "search": {"charges_tried": [-4, -3, -2, -1, 0, 1, 2, 3, 4], "r2SCAN_relaxations_in_the_small_cell": 406, "r2SCAN_relaxations_in_the_main_cell": 84, "HSE06_relaxations": 18}, "host_crystal": {"lattice": "relaxed in r²SCAN", "primitive_cell_Å": ["3.0775 0.0000 0.0000", "-1.5388 2.6652 0.0000", "0.0000 0.0000 10.0765"], "atoms_Å": ["Si 0.0000 0.0000 10.0762", "Si 0.0000 0.0000 5.0380", "Si 0.0000 1.7768 2.5194", "Si 1.5388 0.8884 7.5577", "C 0.0000 0.0000 1.8885", "C 0.0000 0.0000 6.9268", "C 0.0000 1.7768 4.4143", "C 1.5388 0.8884 9.4526"], "static_permittivity_in_r2SCAN_xx_yy_zz": [9.7, 9.7, 10.4], "supercells": {"small": {"atoms": 96, "nearest_image_Å": 10.7}, "main": {"atoms": 160, "nearest_image_Å": 12.3, "matrix": [[0, 4, 0], [2, -1, -1], [-5, -2, 0]], "k_point": [0.188, 0.145, 0.25]}, "large": {"atoms": 320, "nearest_image_Å": 15.9}}}, "run_times": ["search of many r²SCAN relaxations, four at a time, in the small cell, 14 runs (95 to 96 atoms): 585 to 1,164 s each on 16 vCPUs (AMD EPYC, Intel Xeon).", "r²SCAN relaxation, in the main cell, 86 runs: 28 to 264 s each on 8 vCPUs (AMD EPYC, Intel Xeon).", "HSE06 band edges, in the primitive cell (8 atoms): 8 s on 32 vCPUs (AMD EPYC).", "r²SCAN band edges, in the primitive cell, 2 runs (8 atoms): 6 to 10 s each on 32 vCPUs (AMD EPYC).", "HSE06 relaxation, in the main cell, 19 runs: 5 to 13 s each on one H100.", "r²SCAN single point, in the main cell on 2×2×2 k-points, 39 runs: 30 to 173 s each on 16 vCPUs (AMD EPYC, Intel Xeon).", "r²SCAN single point, in the main cell, 16 runs: 22 to 51 s each on 8 vCPUs (AMD EPYC).", "r²SCAN relaxation, in the large cell: 31 s on 32 vCPUs (AMD EPYC).", "r²SCAN relaxation, in the large cell, 5 runs: 5 to 7 s each on one H100."]}